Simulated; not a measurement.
{"formula": "AlSBr", "space_group": "Pca2_1", "property": "effective masses", "method": {"name": "r²SCAN+rVV10 without spin–orbit coupling or phonons, as the bare bands' conductivity masses, averaged over each edge's carriers at 300 K", "program": "The DFT code and BoltzTraP2 26.3.1", "known_error": "We have no test on bands as narrow as its holes', whose masses depend strongly on the functional, and whose real carriers often hop as small polarons, while in our tests the electrons' masses of 12 semiconductors were 8% off HSE06's."}, "notes": ["The layers lie in the ac plane.", "A carrier's mass is the harmonic mean over directions.", "The distance to the next band is the least at one k-point, among the states within 0.1 eV of the edge.", "Coordinates of k are in the reciprocal axes of the conventional cell.", "The remaining notes are on the crystal's structure and ground state.", "The gap in r²SCAN+rVV10 is typically 20 to 30% too narrow, by our tests."], "caution": "Some of these results are doubtful; see the notes after them.", "structure": {"cell": {"a": 6.411, "b": 8.178, "c": 6.022}, "sites": [["Al", "4a", 0.0811, 0.1233, 0], ["S", "4a", 0.0811, 0.1095, 0.3804], ["Br", "4a", 0.0554, 0.6397, 0.3839]], "relaxed_in": "r²SCAN+rVV10", "starting_structure": "a calculated one, made by putting other elements into a structure from the Materials Project or the Crystallography Open Database and relaxing it with the learned potential PET-OMat"}, "values": {"electron_mass_mₑ": 1.2, "electron_masses_by_direction_mₑ": {"along c": 0.56, "along a": 1.8, "along b": 21}, "electron_mass_within_layers_mₑ": 0.85, "electron_density_of_states_mass_mₑ": 4.0, "effective_density_of_conduction_states_at_300_K_per_cm3": 2e+20, "conduction_bottom_at": "near k = (0, 0.02, 0.4)", "distance_to_the_next_conduction_band_eV": 0.0, "hole_mass_mₑ": 3.0, "hole_masses_by_direction_mₑ": {"along c": 2.7, "along b": 3.1, "along a": 3.4}, "hole_mass_within_layers_mₑ": 3.0, "hole_density_of_states_mass_mₑ": 5.8, "effective_density_of_valence_states_at_300_K_per_cm3": 3.5e+20, "valence_top_at": "near k = (0.27, 0.5, 0)", "distance_to_the_next_valence_band_eV": 0.0}, "ground_state": {"method": "r²SCAN+rVV10", "program": "dft", "energy_above_hull_meV_per_atom": 0, "magnetic_order": "none"}, "notes_on_the_results": {"notes": ["A check of the slopes at some points suggests that the interpolation makes the electrons about 7% too light.", "The remaining notes are on the crystal's structure and ground state.", "The crystal's relaxation moved far from the starting structure."]}, "run_times": {"this_property": ["r²SCAN+rVV10 single point with band energies, 6 runs (12 atoms, 36 k-points): from 8 s (bands at 39 k-points) to 18 s (bands at 320 k-points) on 16 vCPUs (AMD EPYC), summing to 80 s.", "r²SCAN+rVV10 single point with band energies (12 atoms, 36 k-points, bands at 2 k-points): 8 s on 4 vCPUs (Intel Xeon).", "BoltzTraP2, band interpolation and Boltzmann transport (12 atoms, 10 bands, 735 irreducible k-points): 19 s on 4 vCPUs (AMD EPYC).", "Together these used 23 vCPU-minutes."]}}